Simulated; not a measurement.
{"formula": "Ti12Ga3Al", "space_group": "P4/mmm", "property": "electric field gradients and quadrupole couplings", "method": {"name": "r²SCAN", "program": "dft", "known_error": "In our tests on 74 crystals, none a known magnet or with a U, 83 quadrupole couplings lay typically 10% from the measured ones, but small ones can be far off, and in four salts with nearly degenerate d orbitals Fe's Mössbauer splittings were mostly 1.6 to 3 times too large."}, "notes": ["The gradients are for atoms at rest. Vzz is the tensor's principal value of largest size. A coupling is the size of eQVzz/h, for the isotope's tabulated quadrupole moment Q (Stone, IAEA, INDC(NDS)-0833, 2021). A site's number counts its element's sites in the structure's order.", "The gradients are those of the magnetic state, whose order, uneven filling of the orbitals or slight distortion can give a site a gradient or an asymmetry that the structure's symmetry forbids. Where it makes a site's atoms differ, the largest is given. An NQR line leaves out the hyperfine field of that order, which would split it."], "caution": "The crystal's structure or ground state is in some doubt; see the notes after the results.", "values": {"sites": {"Ti1": {"Vzz_1e21_V_per_m2": -3.08, "asymmetry": 0.0, "isotope": "49Ti", "quadrupole_coupling_size_MHz": 18.4, "highest_NQR_line_MHz": 3.94}, "Ti2": {"Vzz_1e21_V_per_m2": -2.21, "asymmetry": 0.0, "isotope": "49Ti", "quadrupole_coupling_size_MHz": 13.2, "highest_NQR_line_MHz": 2.82}, "Ti3": {"Vzz_1e21_V_per_m2": -2.94, "asymmetry": 0.0, "isotope": "49Ti", "quadrupole_coupling_size_MHz": 17.6, "highest_NQR_line_MHz": 3.77}, "Ti4": {"Vzz_1e21_V_per_m2": -3.14, "asymmetry": 0.14, "isotope": "49Ti", "quadrupole_coupling_size_MHz": 18.7, "highest_NQR_line_MHz": 4.01}, "Ti5": {"Vzz_1e21_V_per_m2": -2.43, "asymmetry": 0.23, "isotope": "49Ti", "quadrupole_coupling_size_MHz": 14.5, "highest_NQR_line_MHz": 3.1}, "Ga1": {"Vzz_1e21_V_per_m2": -0.4, "asymmetry": 0.0, "isotope": "69Ga", "quadrupole_coupling_size_MHz": 1.66, "highest_NQR_line_MHz": 0.831}, "Ga2": {"Vzz_1e21_V_per_m2": -0.24, "asymmetry": 0.0, "isotope": "69Ga", "quadrupole_coupling_size_MHz": 0.992, "highest_NQR_line_MHz": 0.496}, "Al": {"Vzz_1e21_V_per_m2": -0.27, "asymmetry": 0.0, "Vzz_axis": "along c", "isotope": "27Al", "quadrupole_coupling_size_MHz": 0.955, "highest_NQR_line_MHz": 0.286}}}, "structure": {"cell": {"a": 4.035, "c": 15.999}, "sites": [["Ti", "1a", 0, 0, 0], ["Ti", "1b", 0, 0, 0.5], ["Ti", "2g", 0, 0, 0.2481], ["Ti", "4i", 0, 0.5, 0.1245], ["Ti", "4i", 0, 0.5, 0.3737], ["Ga", "1c", 0.5, 0.5, 0], ["Ga", "2h", 0.5, 0.5, 0.249], ["Al", "1d", 0.5, 0.5, 0.5]], "relaxed_in": "r²SCAN", "starting_structure": "a calculated one from the Alexandria database"}, "ground_state": {"method": "r²SCAN", "program": "dft", "energy_above_hull_meV_per_atom": 15, "magnetic_order": "antiferromagnetic"}, "notes_on_the_results": {"notes": ["By Löwdin's projections, Al's p orbital along the axis of Vzz holds 0.94 electrons, and the two across it 0.92 each on average. These counts move charge from anions to cations, so they compare only between sites with like neighbours, and to about 0.03 electron. In our tests an imbalance of under 0.2 electron followed the gradient poorly.", "At Ti1, Ti2, Ti3, Ti4, Ti5, Ga1 and Ga2, a coarser mesh of k-points may change the gradient by up to a quarter, or by 0.04 × 10²¹ V/m² where it is small.", "The remaining notes are on the crystal's structure and ground state.", "DFT often gives a metal weak moments that the real one lacks, so this one's may not be real."]}, "run_times": {"this_property": ["r²SCAN single point with electric field gradients, 2 runs (16 atoms, spin-polarised): 43 s (324 k-points) and 2.0 min (726 k-points) on 16 vCPUs (AMD EPYC).", "r²SCAN single point (16 atoms, 864 k-points, spin-polarised): 94 s on 16 vCPUs (AMD EPYC).", "Together these used 68 vCPU-minutes."]}}